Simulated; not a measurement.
{"formula": "SrLa4Al4TiO15", "space_group": "Cmmm", "property": "electric field gradients and quadrupole couplings", "method": {"name": "r²SCAN", "program": "dft", "known_error": "In our tests on 74 crystals, 83 quadrupole couplings of various elements lay typically 10% from the measured ones, and within 25% four times in five, though small ones can be far off."}, "notes": ["The gradients are for atoms at rest. Vzz is the tensor's principal value of largest size. A coupling is the size of eQVzz/h, for the isotope's tabulated quadrupole moment Q (Stone, IAEA, INDC(NDS)-0833, 2021). A site's number counts its element's sites in the structure's order.", "The remaining notes are on the crystal's structure and ground state.", "In a wide-gap oxide of Ti, V, Nb, Ta, Mo or W, the gap in r²SCAN is typically 0 to 15% below the measured edge of absorption, by our tests."], "values": {"sites": {"Sr": {"Vzz_1e21_V_per_m2": -0.036, "asymmetry": 0.6, "isotope": "87Sr", "quadrupole_coupling_size_MHz": 0.266, "highest_NQR_line_MHz": 0.043}, "La1": {"Vzz_1e21_V_per_m2": -2.23, "asymmetry": 0.11, "isotope": "139La", "quadrupole_coupling_size_MHz": 11.1, "highest_NQR_line_MHz": 2.38}, "La2": {"Vzz_1e21_V_per_m2": 2.08, "asymmetry": 0.22, "isotope": "139La", "quadrupole_coupling_size_MHz": 10.4, "highest_NQR_line_MHz": 2.21}, "Al1": {"Vzz_1e21_V_per_m2": -0.082, "asymmetry": 0.78, "Vzz_axis": "along a", "isotope": "27Al", "quadrupole_coupling_size_MHz": 0.289, "highest_NQR_line_MHz": 0.079}, "Al2": {"Vzz_1e21_V_per_m2": 0.36, "asymmetry": 0.17, "Vzz_axis": "along c (towards a neighbouring O)", "isotope": "27Al", "quadrupole_coupling_size_MHz": 1.27, "highest_NQR_line_MHz": 0.379}, "Ti": {"Vzz_1e21_V_per_m2": 1.26, "asymmetry": 0.18, "isotope": "49Ti", "quadrupole_coupling_size_MHz": 7.5, "highest_NQR_line_MHz": 1.6}, "O1": {"Vzz_1e21_V_per_m2": -0.92, "asymmetry": 0.15, "isotope": "17O", "quadrupole_coupling_size_MHz": 0.567, "highest_NQR_line_MHz": 0.169}, "O2": {"Vzz_1e21_V_per_m2": 1.92, "asymmetry": 0.17, "isotope": "17O", "quadrupole_coupling_size_MHz": 1.19, "highest_NQR_line_MHz": 0.355}, "O3": {"Vzz_1e21_V_per_m2": 2.33, "asymmetry": 0.49, "isotope": "17O", "quadrupole_coupling_size_MHz": 1.44, "highest_NQR_line_MHz": 0.414}, "O4": {"Vzz_1e21_V_per_m2": 1.85, "asymmetry": 0.06, "isotope": "17O", "quadrupole_coupling_size_MHz": 1.15, "highest_NQR_line_MHz": 0.344}, "O5": {"Vzz_1e21_V_per_m2": 1.5, "asymmetry": 0.37, "isotope": "17O", "quadrupole_coupling_size_MHz": 0.926, "highest_NQR_line_MHz": 0.271}, "O6": {"Vzz_1e21_V_per_m2": 1.85, "asymmetry": 0.02, "isotope": "17O", "quadrupole_coupling_size_MHz": 1.15, "highest_NQR_line_MHz": 0.344}}}, "structure": {"cell": {"a": 5.378, "b": 26.954, "c": 3.822}, "sites": [["Sr", "2a", 0, 0, 0], ["La", "4i", 0, 0.2, 0], ["La", "4i", 0, 0.3973, 0], ["Al", "4j", 0, 0.1013, 0.5], ["Al", "4j", 0, 0.2992, 0.5], ["Ti", "2c", 0.5, 0, 0.5], ["O", "2b", 0.5, 0, 0], ["O", "4f", 0.25, 0.25, 0.5], ["O", "4i", 0, 0.1031, 0], ["O", "4i", 0, 0.2998, 0], ["O", "8q", 0.2485, 0.4478, 0.5], ["O", "8q", 0.2487, 0.3491, 0.5]], "relaxed_in": "r²SCAN", "starting_structure": "a calculated one from the Alexandria database"}, "ground_state": {"method": "r²SCAN", "program": "dft", "energy_above_hull_meV_per_atom": 9, "magnetic_order": "none"}, "notes_on_the_results": {"notes": ["By Löwdin's projections, Al1's p orbital along the axis of Vzz holds 0.46 electrons, and the two across it 0.46 each on average; Al2's p orbital along the axis of Vzz holds 0.46 electrons, and the two across it 0.46 each on average. These counts move charge from anions to cations, so they compare only between sites with like neighbours, and to about 0.03 electron. In our tests an imbalance of under 0.2 electron followed the gradient poorly."]}, "run_times": {"this_property": ["r²SCAN single point with electric field gradients (25 atoms, 140 k-points): 8 s on 16 vCPUs (AMD EPYC).", "r²SCAN single point (25 atoms, 140 k-points): 15 s on 16 vCPUs (AMD EPYC).", "Together these used 6.1 vCPU-minutes."]}}